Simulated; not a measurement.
{"formula": "CuW0.125Mo0.875O4", "space_group": "P-1", "property": "random alloy", "of": {"alloy": "CuW1-xMoxO4", "x": 0.875}, "method": {"name": "r²SCAN on a special quasirandom cell of 96 atoms, at 0 K and without the entropy of mixing; the gap is HSE06's without spin–orbit coupling, from that cell's highest filled level to its lowest empty one", "program": "The DFT code, and icet 4.0 for the arrangement", "known_error": "In our tests on nine magnetic oxides of copper, HSE06's gap was always wider than the measured one, by 1.4 eV on average."}, "notes": ["The gap is that of one small arrangement, whose outermost levels may lie on a few atoms, so it can differ in a larger cell.", "In our tests two codes' mixing energies differed by up to 1.3 meV per atom, which here would be 0.07 eV in the interaction parameter.", "Without a U, r²SCAN's gap in a compound with moments on an open d shell can be several times too narrow, or missing.", "r²SCAN can choose the wrong magnetic order for an end member, or give one to a crystal that really has none.", "The cell holds only 2 W atoms, so it is a rough stand-in for a random alloy.", "The formation energy is relative to fcc Cu, bcc Mo, bcc W and O₂ molecules."], "structure": {"cell": {"a": 4.739, "b": 4.859, "c": 5.88, "alpha": 88.46, "beta": 80.81, "gamma": 87.03}, "sites": [["Cu", "2i", 0.0102, 0.2476, 0.3458], [{"W": 0.125, "Mo": 0.875}, "2i", 0.4661, 0.2562, 0.8249], ["O", "2i", 0.2337, 0.9031, 0.3797], ["O", "2i", 0.2484, 0.4314, 0.647], ["O", "2i", 0.281, 0.9532, 0.9089], ["O", "2i", 0.2881, 0.4266, 0.1221]], "relaxed_in": "r²SCAN", "starting_structure": "one between the relaxed CuWO4 and CuMoO4, both begun in the structure of CuWO4, which is a measured one from the Crystallography Open Database"}, "values": {"band_gap_eV": 3.35, "mixing_energy_meV_per_atom": 0.2, "interaction_parameter_eV_per_shared_site": 0.013, "formation_energy_eV_per_atom": -1.668, "net_spin_moment_μB_per_atom": 0.0, "mean_sizes_of_spin_moments_in_atomic_spheres_μB": {"Cu": 0.66}, "density_g_per_cm3": 5.84, "volume_Å3_per_atom": 11.12, "volume_above_vegards_law_percent": -0.1}, "ground_state": {"method": "r²SCAN", "program": "dft", "energy_above_hull_meV_per_atom": 0}, "notes_on_the_results": {"notes": ["The cell's spins were started in the antiferromagnetic order that was found for CuMoO4. No other start was tried, so a lower state may exist, and a real alloy's spins may be disordered. The mixing energy is taken from each end member's own lowest state, which for CuWO4 is antiferromagnetic.", "The structure is the supercell's average, in CuWO4's symmetry, and the atoms lie up to 0.04 Å from its sites. A learned potential took the relaxation's first steps, and DFT finished it."]}, "run_times": {"this_property": ["r²SCAN single point, 2 runs (12 atoms): 9 s (140 k-points, light settings) and 17 s (72 k-points, spin-polarised) on 4 vCPUs (AMD EPYC).", "r²SCAN single point, 25 runs (spin-polarised): from 7 s (12 atoms, 144 k-points, light settings) to 22 s (24 atoms, 160 k-points) on 16 vCPUs (AMD EPYC), summing to 5.2 min.", "r²SCAN relaxation, 3 runs (spin-polarised): from 12 s (24 atoms, 36 k-points, 6 steps) to 40 s (24 atoms, 160 k-points, 6 steps) on 16 vCPUs (AMD EPYC), summing to 69 s.", "r²SCAN single point with band energies, 3 runs (24 atoms, spin-polarised): from 12 s (24 k-points, bands at 16 k-points) to 42 s (160 k-points, bands at 155 k-points) on 16 vCPUs (AMD EPYC), summing to 82 s.", "r²SCAN+SOC single point with band energies (24 atoms, 24 k-points, bands at 16 k-points): 1.8 min on 16 vCPUs (AMD EPYC).", "The learned potential PET-MAD, first guess at the structure, which DFT may not use (12 atoms): 13 s on 4 vCPUs (Intel Xeon).", "r²SCAN single point, 2 runs (12 atoms): 23 s (144 k-points, light settings) and 33 s (72 k-points, spin-polarised) on 4 vCPUs (Intel Xeon).", "r²SCAN single point, 26 runs (spin-polarised): from 4 s (12 atoms, 144 k-points, light settings) to 7.8 min (96 atoms, 48 k-points) on 16 vCPUs, summing to 15 min.", "r²SCAN relaxation, 3 runs (spin-polarised, 7 steps): from 15 s (12 atoms, 144 k-points) to 5.9 min (96 atoms, 12 k-points) on 16 vCPUs (Intel Xeon), summing to 6.5 min.", "r²SCAN single point with band energies, 4 runs (spin-polarised): from 17 s (24 atoms, 160 k-points, bands at 31 k-points) to 15 min (96 atoms, 48 k-points, bands at 31 k-points) on 16 vCPUs, summing to 22 min.", "The learned potential PET-OMat, relaxations of the shaken end members, with the choice of their supercell (96 atoms): 58 s on 4 vCPUs (AMD EPYC).", "icet and the learned potential PET-OMat, search for a special quasirandom structure, and its relaxation to start DFT from (96 atoms): 79 s on 4 vCPUs (AMD EPYC).", "HSE06 single point with band energies (96 atoms, 8 k-points, bands at 2 k-points, spin-polarised): 11 min on 32 vCPUs (Intel Xeon).", "Together these used 20 vCPU-hours.", "Of these, the runs added for a random alloy's supercell (methods run: r²SCAN, a learned potential, HSE06) used 19 vCPU-hours.", "A calculation may also rest on runs that weren't added for it.", "Its runs, timed or not, include those on its pure end members."]}}